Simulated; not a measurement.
{"formula": "ZnBe2F6", "space_group": "C2/c", "property": "electric field gradients and quadrupole couplings", "method": {"name": "r²SCAN", "program": "dft", "known_error": "In our tests on 74 crystals, 83 quadrupole couplings of various elements lay typically 10% from the measured ones, and within 25% four times in five, though small ones can be far off."}, "notes": ["The gradients are for atoms at rest. Vzz is the tensor's principal value of largest size. A coupling is the size of eQVzz/h, for the isotope's tabulated quadrupole moment Q (Stone, IAEA, INDC(NDS)-0833, 2021). A site's number counts its element's sites in the structure's order.", "The remaining notes are on the crystal's structure and ground state.", "The gap of a halide in r²SCAN is typically 25 to 35% too narrow, by our tests."], "values": {"sites": {"Zn": {"Vzz_1e21_V_per_m2": -1.81, "asymmetry": 0.58, "Vzz_axis": "along a", "isotope": "67Zn", "quadrupole_coupling_size_MHz": 5.35, "highest_NQR_line_MHz": 1.52}, "Be": {"Vzz_1e21_V_per_m2": 0.181, "asymmetry": 0.74, "isotope": "9Be", "quadrupole_coupling_size_MHz": 0.232, "highest_NQR_line_MHz": 0.126}, "F1": {"Vzz_1e21_V_per_m2": -7.41, "asymmetry": 0.64}, "F2": {"Vzz_1e21_V_per_m2": 10.3, "asymmetry": 0.21}, "F3": {"Vzz_1e21_V_per_m2": 10.2, "asymmetry": 0.24}}}, "structure": {"cell": {"a": 9.472, "b": 8.679, "c": 5.133, "beta": 109.08}, "sites": [["Zn", "4e", 0, 0.1119, 0.25], ["Be", "8f", 0.1998, 0.4175, 0.2347], ["F", "8f", 0.1228, 0.0712, 0.6534], ["F", "8f", 0.1452, 0.4924, 0.4598], ["F", "8f", 0.1486, 0.2501, 0.1933]], "relaxed_in": "r²SCAN", "starting_structure": "a calculated one from the Alexandria database"}, "ground_state": {"method": "r²SCAN", "program": "dft", "energy_above_hull_meV_per_atom": 18, "magnetic_order": "none"}, "run_times": {"this_property": ["r²SCAN single point with electric field gradients (18 atoms, 196 k-points): 8 s on 16 vCPUs (Intel Xeon)."]}}